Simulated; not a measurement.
{"subject": "InSb with Se on 1.56% of the Sb sites (2.3×10²⁰ cm⁻³)", "series": ["Dopants on 1.56% of the Sb sites of InSb (2.3×10²⁰ cm⁻³)", "Se on Sb in InSb"], "host": {"name": "InSb", "space_group": "F-43m", "conventional_vectors_ang": {"a": [6.521, 0.0, 0.0], "b": [0.0, 6.521, 0.0], "c": [0.0, 0.0, 6.521]}, "about": "Its lattice was relaxed beforehand in our DFT code, with r²SCAN+rVV10.", "conduction_edge_at": "Γ", "valence_edge_at": "Γ"}, "cell": {"about": "One neutral dopant in a periodic cell with the undoped lattice, so the dopants form an ordered array, all of them substitutional, with no pairs, clusters or compensating defects. It doesn't show whether so much can be dissolved, or how much of it would be active in a real sample. In particular, one neutral dopant can't form a negative DX centre by taking another's electron.", "formula": "In64Sb63Se", "nearest_dopants_apart_ang": 18.4, "vectors_ang": [[0.0, 13.041, 13.041], [13.041, 0.0, 13.041], [13.041, 13.041, 0.0]]}, "structure": {"method": "r²SCAN in VASP 6.6.1 (our patched build), on a k-mesh of 3×3×3, through Γ, with our own optimiser. PBEsol first relaxed 6 starts with no symmetry in a cell of 64 atoms: the dopant on its site, with its neighbours moved out or in, with a bond broken in either of two ways, and shaken. r²SCAN then relaxed the lowest few there, each with the symmetry that it nearly had, and the best once more with no symmetry and a bond stretched. The lowest, and up to three others that might be lower at this concentration, were then relaxed in this cell. A form with less symmetry is taken only if it's lower by about 0.03 eV. In r²SCAN, a dopant whose valence differs from the replaced atom's began with a moment, and unless one is given lost it, or was lower without it. A hybrid's own relaxation, which wasn't run, might trap a carrier that this leaves free.", "site": "Sb site, beside 4 In", "point_group": "-43m", "keeps_the_site's_symmetry": true, "dopant's_move_ang": 0.0, "bonds_ang": ["In 2.791", "In 2.791", "In 2.791", "In 2.791"], "the_replaced_atom's_bonds_ang": ["In 2.824", "In 2.824", "In 2.824", "In 2.824"], "atoms_near_the_dopant_ang": ["Se 0.000 0.000 0.000", "In 1.612 1.612 -1.612", "In -1.612 -1.612 -1.612", "In 1.612 -1.612 1.612", "In -1.612 1.612 1.612"]}, "lattice_strain": {"no_result": "It's left out, as this cell's k-mesh is too coarse. "}, "bands": {"method": "Each method is a self-consistent run in VASP 6.6.1 (our patched build) on the structure above, with a Gaussian smearing of 0.08 eV and no spin–orbit coupling. Our own script unfolds its orbitals by projecting them on the host's Bloch states. A doped cell's band edge is where most of the weight of the host's edge state has gone, so the dopant's own states may lie in the gap beyond it. Where the dopant splits degenerate states, an edge or valley is the mean of those that fold onto one k-point of the cell. Changes are from the same cell with no dopant, and an edge's own shift is against the mean potential at the cores of the host's atoms beyond the dopant's neighbours. A share on an atom is that of the weight within all the atoms' spheres. Carriers count as free where over half of their orbital (or 35%, if that gives a whole number of them) lies on the host's few states nearest the edge, or nearly all on its nearest dozen, and the edge itself holds some. Two filled orbitals that share one such state evenly count as one. The plane waves reach 330 eV, with the PAW files In_d_GW, Sb_GW and Se_GW. The undoped host's Fermi surface for that many carriers comes from fine k-meshes of its primitive cell, in the same method, at 0 K, and gives the rigid bands' values. The unfolded band's shift and slope at 4 pairs of k-points then give the values with the dopant, and those with the same carriers in a uniform background in its place. Those points lie away from the array's Bragg planes, on HSE06's surface for the nearest of 0.5, 1, 2 or 3 carriers in the cell. An ordered array also slows an orbital just by mixing in the host's states that it folds nearby, as a random alloy wouldn't. So the slope is divided by that which the same mixture of up to 14 of the nearest would have in the rigid bands. The Fermi level and the edges keep the array's repulsion between those states, except among nearly level ones, whose mean is taken. The optical mass is ne²/ε₀ωp², with ωp unscreened, so a measured plasma edge lies lower by about √ε∞. It has no enhancement by phonons. None of these functionals has the carriers' dynamical screening, which narrows a real doped crystal's gap, and only the hybrid has part of their exchange. The absorption edge is the lowest vertical transition that the carriers don't block, whether or not it's allowed, with no excitons or band tails. The band that holds no carriers is taken to shift as its edge does.", "known_error": "The masses missed our check against measured plasma energies: for 10 pairs of host and dopant, HSE06's median error was 32%, and the meta-GGAs' 19 to 34%. In HSE06, Mo in In₂O₃ got no mass, and counts as a miss. P in Ge was within 1%, Sn in In₂O₃ about 10% too light, C in GaAs 45% too heavy, and Nb in SrTiO₃ 65% too light. Two labs' masses for Al in ZnO themselves differ by a factor of 1.8. The rise of the absorption edge, or of the Fermi level over the valence edge, missed our check: for 10 donors in oxides and GaN, HSE06's was always above the measured one, by a median of 0.24 eV, or 82%, and the meta-GGAs' by 0.23 to 0.29 eV. It had the right order in 39 of the 41 pairs of one lab's samples that differ by over 0.05 eV. The gap's narrowing by carriers missed our check: for Si in β-Ga₂O₃ and Zn in GaAs, HSE06 gave only about 12% of that inferred from measurements, and the meta-GGAs about 5%. In our tests on F in ZnO and Al in Si, a cutoff of 620 eV with finer grids moved the meta-GGAs' change of gap, Fermi level and mass by at most 1%. For Al in 54 atoms of Si, a finer k-mesh moved HSE06's by 3%, 1% and under 1%. The array's shape matters. For 147 dopants in two shapes of cell, scaled to one concentration, r²SCAN's change of gap differed by a median of 0.012 eV (28% of it), and for one in ten by over 0.04 eV, or more than its own size. Between two shapes of cell, for 120 donors and acceptors in r²SCAN, the dopant's effect on the Fermi level differed by a median of 0.006 eV (2% of its depth), and for one in ten by over 0.04 eV (9%). Its effect on the mass differed by under 4% of the mass for nine in ten. ", "r²SCAN, a meta-GGA": {"k_mesh": "3×3×3, through Γ", "spin": "It was run without spin.", "outcome": "Each dopant gives 1 free electron to the host's conduction band, or 2.3×10²⁰ cm⁻³.", "gap_change_eV": -0.069, "conduction_edge": {"shift_eV": -0.1, "weight_kept_percent": 92, "on_the_dopant_percent": 1.1}, "valence_edge": {"shift_eV": -0.031, "weight_kept_percent": 98, "on_the_dopant_percent": 0.4}, "free_electrons": {"with_the_dopant": {"fermi_level_above_the_conduction_edge_eV": 0.895, "fermi_level_above_the_valence_edge_eV": 0.931, "absorption_edge's_rise_eV": 0.861, "optical_mass_in_electron_masses": 0.161, "unscreened_plasma_energy_eV": 1.39}, "undoped_in_a_uniform_background": {"gap_change_eV": -0.001, "fermi_level_above_the_conduction_edge_eV": 0.841, "absorption_edge's_rise_eV": 0.875, "optical_mass_in_electron_masses": 0.159, "unscreened_plasma_energy_eV": 1.4}, "undoped_with_rigid_bands": {"fermi_level_above_the_conduction_edge_eV": 0.842, "absorption_edge's_rise_eV": 0.877, "optical_mass_in_electron_masses": 0.159, "unscreened_plasma_energy_eV": 1.4, "states_at_the_fermi_level_per_eV_cm3": 1.9e+21}, "rigid_bands'_change_with_spin_orbit_coupling": {"fermi_level's_depth_eV": -0.123, "optical_mass_percent": 0}}, "band_at_the_fermi_surface": {"slope_over_the_undoped_band's": 0.99, "at_each_pair_of_k_points": [0.99, 0.99, 0.99], "with_only_the_seven_nearest_put_down_to_the_array": 0.99, "with_the_array's_own_slowing": 0.99, "weight_kept_percent": 95, "on_the_dopant_percent": 1.2, "mostly_in_its_shell": "s", "on_the_replaced_atom_when_undoped_percent": 0.7}, "notes": ["At some of the sampled k-points the unfolded band isn't well defined, and the values rest on the others.", "The dopant's effect on the Fermi level's depth is uncertain. Against the uniform background it's +0.05 eV by the sampled k-points, but +0.02 eV by the two cells' own k-meshes, of a depth of 0.89 eV."]}, "TASK, a meta-GGA made for band gaps": {"k_mesh": "3×3×3, through Γ", "spin": "It was run without spin.", "outcome": "Each dopant gives 1 free electron to the host's conduction band, or 2.3×10²⁰ cm⁻³.", "gap_change_eV": -0.066, "conduction_edge": {"shift_eV": -0.1, "weight_kept_percent": 94, "on_the_dopant_percent": 1.2}, "valence_edge": {"shift_eV": -0.034, "weight_kept_percent": 98, "on_the_dopant_percent": 0.4}, "free_electrons": {"with_the_dopant": {"fermi_level_above_the_conduction_edge_eV": 0.948, "fermi_level_above_the_valence_edge_eV": 1.285, "absorption_edge's_rise_eV": 0.933, "optical_mass_in_electron_masses": 0.177, "unscreened_plasma_energy_eV": 1.32}, "undoped_in_a_uniform_background": {"gap_change_eV": -0.005, "fermi_level_above_the_conduction_edge_eV": 0.898, "absorption_edge's_rise_eV": 0.944, "optical_mass_in_electron_masses": 0.173, "unscreened_plasma_energy_eV": 1.34}, "undoped_with_rigid_bands": {"fermi_level_above_the_conduction_edge_eV": 0.899, "absorption_edge's_rise_eV": 0.951, "optical_mass_in_electron_masses": 0.174, "unscreened_plasma_energy_eV": 1.34, "states_at_the_fermi_level_per_eV_cm3": 1.9e+21}}, "band_at_the_fermi_surface": {"slope_over_the_undoped_band's": 0.98, "at_each_pair_of_k_points": [0.99, 0.99, 0.99, 0.96], "with_only_the_seven_nearest_put_down_to_the_array": 0.98, "with_the_array's_own_slowing": 0.98, "weight_kept_percent": 96, "on_the_dopant_percent": 1.6, "mostly_in_its_shell": "s", "on_the_replaced_atom_when_undoped_percent": 0.8}, "notes": ["The dopant's effect on the Fermi level's depth is uncertain, as another method's note shows."]}, "LAK, a meta-GGA made for gaps and bonding": {"k_mesh": "3×3×3, through Γ", "spin": "It was run without spin.", "outcome": "Each dopant gives 1 free electron to the host's conduction band, or 2.3×10²⁰ cm⁻³.", "gap_change_eV": -0.077, "conduction_edge": {"shift_eV": -0.107, "weight_kept_percent": 90, "on_the_dopant_percent": 1.4, "split_between": [{"shift_eV": -0.107, "weight_percent": 90}, {"shift_eV": 0.429, "weight_percent": 8}]}, "valence_edge": {"shift_eV": -0.03, "weight_kept_percent": 98, "on_the_dopant_percent": 0.4}, "free_electrons": {"with_the_dopant": {"fermi_level_above_the_conduction_edge_eV": 0.821, "fermi_level_above_the_valence_edge_eV": 1.09, "absorption_edge's_rise_eV": 0.78, "optical_mass_in_electron_masses": 0.165, "unscreened_plasma_energy_eV": 1.37}, "undoped_in_a_uniform_background": {"gap_change_eV": -0.003, "fermi_level_above_the_conduction_edge_eV": 0.762, "absorption_edge's_rise_eV": 0.795, "optical_mass_in_electron_masses": 0.164, "unscreened_plasma_energy_eV": 1.38}, "undoped_with_rigid_bands": {"fermi_level_above_the_conduction_edge_eV": 0.763, "absorption_edge's_rise_eV": 0.798, "optical_mass_in_electron_masses": 0.164, "unscreened_plasma_energy_eV": 1.38, "states_at_the_fermi_level_per_eV_cm3": 1.9e+21}}, "band_at_the_fermi_surface": {"slope_over_the_undoped_band's": 0.99, "at_each_pair_of_k_points": [0.99, 0.99, 0.99], "with_only_the_seven_nearest_put_down_to_the_array": 0.99, "with_the_array's_own_slowing": 0.99, "weight_kept_percent": 95, "on_the_dopant_percent": 1.2, "mostly_in_its_shell": "s", "on_the_replaced_atom_when_undoped_percent": 0.8}, "notes": ["At some of the sampled k-points the unfolded band isn't well defined, and the values rest on the others.", "The dopant's effect on the Fermi level's depth is uncertain. Against the uniform background it's +0.06 eV by the sampled k-points, but +0.03 eV by the two cells' own k-meshes, of a depth of 0.82 eV."]}, "no_result": {"HSE06": "It wasn't run in this cell."}}, "run_times": ["PBEsol relaxation of a doped cell in VASP, 6 runs (64 atoms): 280 to 514 s each on 8 vCPUs (AMD EPYC, Intel Xeon).", "r²SCAN relaxation of a doped cell in VASP, 3 runs (64 to 128 atoms): 425 to 4,670 s each on 32 vCPUs (AMD EPYC, Intel Xeon).", "r²SCAN bands of the doped cell in VASP (128 atoms): 3,803 s on 32 vCPUs (Intel Xeon).", "r²SCAN bands of the undoped cell in VASP (128 atoms): 5,148 s on 32 vCPUs (AMD EPYC).", "r²SCAN bands of the undoped cell with carriers in a uniform background in VASP (128 atoms): 4,744 s on 32 vCPUs (Intel Xeon).", "TASK bands of the doped cell in VASP (128 atoms): 4,357 s on 32 vCPUs (AMD EPYC).", "TASK bands of the undoped cell in VASP (128 atoms): 3,675 s on 32 vCPUs (Intel Xeon).", "TASK bands of the undoped cell with carriers in a uniform background in VASP (128 atoms): 7,038 s on 32 vCPUs (Intel Xeon).", "LAK bands of the doped cell in VASP (128 atoms): 2,763 s on 32 vCPUs (AMD EPYC).", "LAK bands of the undoped cell in VASP (128 atoms): 3,340 s on 32 vCPUs (Intel Xeon).", "LAK bands of the undoped cell with carriers in a uniform background in VASP (128 atoms): 8,158 s on 32 vCPUs (Intel Xeon).", "r²SCAN stress of the doped cell in VASP (128 atoms): 4,269 s on 32 vCPUs (Intel Xeon).", "r²SCAN stress of the undoped cell in VASP (128 atoms): 5,596 s on 32 vCPUs (AMD EPYC)."]}